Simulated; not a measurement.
{"formula": "Ru3RhAl4", "space_group": "I4/mmm", "property": "Mössbauer parameters", "of": {"nucleus": "99Ru"}, "method": {"name": "r²SCAN", "program": "dft", "known_error": "In our tests its isomer shifts missed 11 measured ones by 0.06 mm/s on average, of a range of 1.9."}, "notes": ["The parameters are for atoms at rest. Velocities are for the γ ray of 89.4 keV. The coupling is eQVzz, for the excited level's tabulated quadrupole moment Q of +231 mb (Stone, IAEA, INDC(NDS)-0833, 2021). A site's number counts its element's sites in the structure's order.", "The isomer shift is against Ru metal, from the density at the nucleus by a straight line that is fitted to the measured shifts of 11 sites. Four of those are complex ions, which we calculated in salts of our own choice. We haven't compared this nucleus's calculated couplings with measured ones."], "structure": {"cell": {"a": 4.21, "c": 11.943}, "sites": [["Ru", "2a", 0, 0, 0], ["Ru", "4e", 0, 0, 0.2493], ["Rh", "2b", 0, 0, 0.5], ["Al", "8g", 0, 0.5, 0.1254]], "relaxed_in": "r²SCAN", "starting_structure": "a guess, made by putting other elements into another crystal's structure, and relaxing or resizing it with learned potentials"}, "values": {"sites": {"Ru1": {"isomer_shift_mm_per_s": -0.44, "quadrupole_coupling_mm_per_s": -0.18, "Vzz_1e21_V_per_m2": -2.26, "asymmetry": 0, "Vzz_axis": "along c"}, "Ru2": {"isomer_shift_mm_per_s": -0.4, "quadrupole_coupling_mm_per_s": 0.03, "Vzz_1e21_V_per_m2": 0.37, "asymmetry": 0, "Vzz_axis": "along c"}}, "mean_isomer_shift_mm_per_s": -0.41}, "ground_state": {"method": "r²SCAN", "program": "dft", "energy_above_hull_meV_per_atom": 3, "magnetic_order": "none"}, "notes_on_the_results": {"notes": ["By Löwdin's projections, Ru1's d orbitals hold 7.65 electrons, and dxy + dx²−y² − (dxz + dyz)/2 − dz² is +0.01, with z along the axis of Vzz; Ru2's d orbitals hold 7.62 electrons, and dxy + dx²−y² − (dxz + dyz)/2 − dz² is −0.03, with z along the axis of Vzz. These counts move charge from anions to cations, so they compare only between sites with like neighbours, and to about 0.03 electron. A positive imbalance makes Vzz more positive, but uneven p orbitals, which aren't counted, often outweigh it."]}, "run_times": {"this_property": ["r²SCAN single point with electric field gradients (8 atoms, 4,000 k-points): 12 s on 16 vCPUs (AMD EPYC).", "r²SCAN single point with electric field gradients (8 atoms, 1,944 k-points): 16 s on 4 vCPUs (AMD EPYC).", "r²SCAN single point (8 atoms, 864 k-points): 17 s on 4 vCPUs (AMD EPYC).", "Together these used 5.4 vCPU-minutes."]}}